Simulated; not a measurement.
{"formula": "AgCuTiS3", "space_group": "P2_1/m", "property": "band gap under pressure", "method": {"name": "r²SCAN, from cells of slightly less and more volume with the shape and atoms relaxed, at 0 K", "program": "dft", "known_error": "In our tests of r²SCAN on nine mostly stiff crystals without moments, the gap's dE/d ln V was on average 1.0 eV from the measured one and its dE/dP 7 meV per GPa, though a soft crystal's error per GPa can be many times that."}, "notes": ["The remaining notes are on the crystal's structure and ground state.", "r²SCAN puts Cu's and Ag's filled d levels too high, so such a compound's gap is typically 0.6 to 1.1 eV too narrow, and can close."], "caution": "Some of these results are doubtful; see the notes after them.", "structure": {"cell": {"a": 7.037, "b": 3.552, "c": 9.198, "beta": 107.45}, "sites": [["Ag", "2e", 0.1257, 0.25, 0.129], ["Cu", "2e", 0.8728, 0.25, 0.4253], ["Ti", "2e", 0.352, 0.25, 0.8056], ["S", "2e", 0.0031, 0.25, 0.6892], ["S", "2e", 0.5411, 0.25, 0.326], ["S", "2e", 0.6933, 0.25, 1.0071]], "relaxed_in": "r²SCAN", "starting_structure": "a calculated one from the Alexandria database"}, "values": {"gap_slope_with_pressure_meV_per_GPa": -50.1, "gap_slope_with_log_volume_eV": 2.59, "least_direct_gap_slope_with_log_volume_eV": 2.59, "hydrostatic_bulk_modulus_GPa": 51.7}, "ground_state": {"method": "r²SCAN", "program": "dft", "energy_above_hull_meV_per_atom": 40, "band_gap_eV": 0.35, "magnetic_order": "none"}, "notes_on_the_results": {"notes": ["With 1% less and more volume (steps of 0.01 in ln V), and the shape and atoms relaxed, the pressure changes by +0.54 and −0.50 GPa, which is a bulk modulus of 51.7 GPa. Each 1% of volume changes a by 0.55%, b by 0.16% and c by 0.38%, and the angles too.", "The r²SCAN gap changes by −24 meV when squeezed and by +28 meV when stretched, so dE/d ln V is 2.59 eV and dE/dP is −50.1 meV per GPa.", "The gap stays direct, so the least direct gap has nearly the same slope.", "Its elastic constants didn't settle whether the structure is mechanically stable, and these results are for it with its symmetry kept."]}, "run_times": {"this_property": ["r²SCAN relaxation in a fixed cell, 7 runs (12 atoms, 168 k-points): from 9 s (1 step) to 27 s (6 steps) on 16 vCPUs (AMD EPYC), summing to 2.0 min.", "r²SCAN single point with band energies, 3 runs (12 atoms, 120 k-points): from 9 s (bands at 55 k-points) to 11 s (bands at 61 k-points) on 16 vCPUs (AMD EPYC), summing to 30 s.", "Together these used 41 vCPU-minutes."]}}